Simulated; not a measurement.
{"formula": "Ba5MgAu2", "space_group": "I4/mcm", "property": "orbital make-up of the electronic states", "method": {"name": "r²SCAN, with Löwdin's projections of the states", "program": "our DFT code", "known_error": "In our tests on 61 crystals, our DFT code and VASP agreed within 0.05 eV on a centre and 1 point on a share nine times in ten, but another choice of orbitals often changes a share by 10 to 60% of itself, and typically moves a centre by 0.1 eV, or by 0.3 for an early metal's d and 0.7 for a metal's p."}, "notes": ["Our DFT code projects the states on free atoms' orbitals, made orthogonal by Löwdin's method, and our own script averages over energy, so counts and shares are approximate.", "The values leave out spin–orbit coupling.", "The remaining notes are on the crystal's structure and ground state.", "r²SCAN can give a metal moments that are too large, or that the real one lacks, and can choose the wrong order."], "caution": "Some of these results are doubtful; see the notes after them.", "structure": {"cell": {"a": 9.114, "c": 16.385}, "sites": [["Ba", "4c", 0, 0, 0], ["Ba", "16l", 0.1612, 0.6612, 0.1332], ["Mg", "4a", 0, 0, 0.25], ["Au", "8h", 0.364, 0.864, 0]], "relaxed_in": "r²SCAN", "starting_structure": "a calculated one from the Alexandria database"}, "values": {"filled_shells": null, "shares_at_the_fermi_level_percent": null}, "ground_state": {"method": "r²SCAN", "program": "our DFT code", "energy_above_hull_meV_per_atom": 20, "magnetic_order": "ferromagnetic", "kind_of_order_is_decided_in_this_method": false}, "notes_on_the_results": {"notes": ["A run for this analysis departs from the ground state's: a moment differs by 0.17 μB. So one of the two isn't converged, or they are in different states. For that reason its figures, which follow, don't count as the crystal's values. Filled states per atom, of the shells that this analysis covers, with their centre, and in brackets their mean energies around the 10% and the 90% mark: Ba 5p, 6.0 electrons at −14.57 eV (−14.85 to −14.33); Au 5d, 9.9 electrons at −4.67 eV (−4.89 to −4.48). Energies are from the Fermi level, and states are counted down to −12 eV, or −17 for Ba 5p. A shell may have gaps between its marks, and a little weight in a distant band can pull either one far out.", "A run for this analysis departs from the ground state's: a moment differs by 0.17 μB. So one of the two isn't converged, or they are in different states. For that reason its figures, which follow, don't count as the crystal's values. States at the Fermi level, per eV and per atom of each element: Ba 5d 1.074 and Au 5d 0.036. So the states there are 75% Ba 5d, 1% Au 5d and 24% in other orbitals. The d shell of Ba is wide enough to take in part of its neighbours' states, so its share can be too high. All the states, of both spins, per eV and atom: 0.890 at the Fermi level. Below it they average 0.846 over 0.3 eV and 0.664 over 1.5 eV, and above it 1.424 and 1.497. Within 1.5 eV of the Fermi level, and averaged over about 0.1 eV, that density is highest (1.97) at +1.15 eV. It is lowest (0.17) at the lower end of that range."]}, "run_times": {"this_property": ["Our DFT code, r²SCAN single point with density of states, 8 runs (16 atoms, 9×9×9 k-mesh for the density of states, spin-polarised): from 93 s (5×5×5 k-mesh) to 6.8 min (7×7×7 k-mesh) on 16 vCPUs, summing to 29 min.", "Of these, the runs added for the analysis of the shells (methods run: r²SCAN) used 4.4 vCPU-hours.", "Of these, the runs added for the analysis of the Fermi level (methods run: r²SCAN) used 3.3 vCPU-hours.", "A calculation may also rest on runs that weren't added for it."]}}